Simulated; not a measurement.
{"material": "amorphous SiO₂/largely crystalline HfO₂ with an oxide layer of 75% Lu and 25% Sn", "family": "dipole layers between amorphous silica and largely crystalline hafnia", "design": {"dopant": "Sn", "codopant": "Lu", "share": 75}, "added_cations_1e14_per_cm2": {"Lu": 5.44, "Sn": 1.81}, "method": "Learned potentials made this structure. NEP89 quenched the two films, and PET-MAD relaxed them, and then, with every mass set to 25 u, melted the middle of the stack at 5000 K, held it at 3200 K for 4.5 ps, cooled it to 1400 K in 9 ps and then to 100 K, and relaxed it. r²SCAN at 500 eV (PAW, Γ point, dipole correction) then relaxed it for up to 12 steps, towards 0.12 eV/Å. Atoms tagged 0 stayed where the potentials put them, and those tagged 2 moved as one body. The undoped stacks' and crystalline oxides' values were calculated beforehand in the DFT code, with the same PAW files. A threshold shift is the vacuum step of a blank, which is the same stack with a layer of HfO₂, less this stack's.", "check_against_measurements": "This method missed its check: for six elements, differences between mean shifts were 0.32 V off, where 0.25 was allowed and predicting no change gives 0.44. That supports a large change's direction, and not its size. The other quantities are unchecked. No measured shift was compared for Lu. No measured shift was compared for Sn.", "limits": "There is no silicon channel, gate metal or fixed charge, and the layer was put at the interface by hand. The potentials have no explicit long-range electrostatics. PET-MAD's energies favour large dipoles more than r²SCAN's do, so it probably exaggerates differences between layers. The slab's free faces can set its gap. The melt's height is fixed by an assumed volume for each oxide, which the added thickness mostly repeats.", "note": "This is one small glass. Its step scatters from glass to glass by 0.6 to 1.2 V, depending on the layer, so only the mean of many is a prediction. A state's shares are as the DFT code divides it among the atoms, and another division would give other shares.", "zero_of_the_shifts": "The blank only adds HfO₂ to HfO₂, which should shift nothing, yet its vacuum step lies 0.26 ± 0.05 V from that of the stack with no layer, for an unknown cause. So the zero of these shifts is unsure by about that much, and those from the blank were mostly more negative than the measured ones.", "threshold_shift_of_all_cells_V": {"mean": -0.332, "standard_error": 0.072, "cells": 120, "mean_from_the_stack_with_no_layer": -0.061}, "r2SCAN": {"vacuum_step_hafnia_less_silica_eV": -1.287, "slab_gap_eV": 2.722, "highest_filled_state_shares": {"O": 0.84, "Si": 0.0, "Hf": 0.01, "Sn": 0.0, "Lu": 0.14}, "lowest_empty_state_shares": {"O": 0.56, "Si": 0.02, "Hf": 0.09, "Sn": 0.32, "Lu": 0.01}, "threshold_shift_V": -0.102, "largest_force_left_eV_per_angstrom": 0.084, "dopants": {"Lu": {"effective_coordination_number": 5.08, "oxygen_bond_angstrom": 2.21, "share_of_its_oxygens_on_Si": 0.3, "share_of_its_oxygens_on_Hf": 0.65}, "Sn": {"effective_coordination_number": 4.76, "oxygen_bond_angstrom": 2.015, "share_of_its_oxygens_on_Si": 0.4, "share_of_its_oxygens_on_Hf": 0.6}}, "Si_O_Si_bridges": 42, "oxygens_on_one_Si": 12, "O_O_bonds": 0}, "structure_from_the_learned_potentials": {"cell_angstrom": [10.5, 10.5, 29.0], "elements": "O O O Si O O Si Si O O O O O O Si O O Si Si O O O Si O O Si Si Si Si O O O Si Si O O O O O O O O O Si O Si O O O O O O Si Si Si O Si O Si O Si O O Si O Si Si O O O O O O O Hf O O O Hf O O O Hf O O O O Hf Hf Hf O Hf Hf Hf O Hf Hf O Hf O Hf Hf O O O Hf Hf O O O O O Hf O O O Hf O O O Hf Hf O Hf O Hf Hf O O O O O O O O O Hf O O O O O O O O O Sn Lu Lu O Sn O Lu O Lu O O O O O O Lu Lu O O", "tags": "001010111011001110000110000011110101011110001100110011000111111100001100212122211211121222112121112111212212211112122212222121111112221122221212111111111111111111111", "positions_angstrom": [[1.993, 1.491, 8.756], [4.124, 2.274, 7.359], [2.073, 10.064, 11.67], [9.264, 4.665, 5.835], [8.28, 0.891, 10.183], [5.684, 2.677, 5.328], [4.931, 8.934, 9.058], [3.848, 4.357, 10.873], [8.47, 0.455, 13.356], [8.797, 4.752, 7.389], [7.432, 8.449, 12.478], [0.933, 8.476, 9.764], [2.145, 7.383, 7.819], [10.11, 0.345, 8.511], [5.965, 6.161, 9.46], [0.158, 7.93, 13.891], [3.59, 3.375, 9.631], [0.971, 0.713, 7.748], [4.201, 2.12, 5.753], [4.209, 0.537, 5.391], [8.827, 8.846, 5.844], [4.371, 1.005, 12.68], [8.72, 10.281, 9.11], [0.707, 1.694, 6.466], [6.186, 9.282, 5.824], [2.077, 8.446, 6.586], [9.853, 7.606, 6.154], [4.667, 9.713, 6.212], [5.362, 2.236, 12.503], [2.265, 7.373, 11.592], [6.0, 2.745, 13.912], [6.618, 4.897, 8.676], [0.854, 7.152, 8.784], [7.968, 2.281, 10.864], [7.365, 2.613, 7.458], [4.744, 5.59, 10.379], [4.688, 10.034, 7.8], [3.544, 8.903, 9.85], [0.213, 5.838, 12.306], [8.675, 8.953, 10.057], [4.862, 7.961, 16.165], [10.065, 7.369, 7.78], [2.804, 2.816, 5.18], [7.881, 3.848, 8.376], [6.084, 9.293, 10.185], [9.532, 1.696, 13.356], [1.689, 9.894, 7.191], [1.978, 3.761, 7.457], [0.874, 5.879, 9.75], [7.096, 6.868, 10.389], [3.549, 8.567, 5.911], [7.71, 10.076, 7.848], [2.209, 8.79, 10.748], [1.444, 6.013, 11.286], [2.926, 2.761, 8.326], [8.186, 3.61, 5.161], [1.425, 3.113, 6.072], [5.341, 7.403, 8.556], [0.904, 9.025, 15.022], [9.552, 2.698, 14.63], [7.33, 8.414, 10.818], [8.773, 2.693, 12.225], [6.412, 2.232, 11.269], [0.141, 6.23, 13.876], [9.304, 6.249, 5.418], [7.235, 2.443, 5.836], [7.643, 9.903, 6.237], [7.726, 0.898, 5.545], [8.435, 3.418, 9.807], [2.428, 4.78, 11.489], [0.268, 4.088, 5.501], [0.856, 7.983, 5.603], [8.293, 4.812, 23.786], [9.347, 8.282, 20.202], [1.749, 3.06, 23.41], [4.405, 3.541, 12.152], [8.291, 1.313, 23.782], [0.277, 10.061, 22.025], [9.664, 8.31, 22.311], [4.116, 1.282, 20.229], [6.47, 3.054, 18.083], [0.275, 3.062, 22.023], [8.285, 6.157, 16.281], [7.777, 7.921, 15.274], [9.312, 4.916, 20.115], [3.0, 10.068, 21.827], [4.536, 10.157, 18.162], [1.75, 10.061, 23.412], [1.75, 6.559, 23.406], [7.0, 6.56, 23.414], [6.818, 4.856, 19.814], [2.676, 3.072, 19.734], [4.416, 8.312, 22.308], [2.844, 10.034, 19.672], [3.044, 8.313, 23.778], [5.263, 8.16, 18.087], [7.914, 6.61, 19.66], [9.206, 6.709, 18.109], [6.996, 3.06, 23.411], [1.666, 8.321, 19.841], [7.891, 3.1, 19.698], [0.033, 4.788, 18.459], [0.601, 1.312, 23.838], [4.009, 6.109, 14.216], [3.044, 4.81, 23.776], [9.663, 1.311, 22.311], [8.243, 10.0, 19.755], [5.852, 8.314, 23.839], [5.526, 3.06, 22.02], [3.958, 2.876, 18.208], [9.43, 1.25, 20.245], [1.533, 4.704, 19.974], [2.406, 0.838, 13.201], [3.002, 6.562, 21.822], [3.982, 6.605, 18.23], [5.528, 6.562, 22.024], [4.411, 1.31, 22.311], [0.603, 4.813, 23.836], [9.784, 4.798, 16.571], [8.251, 10.061, 21.827], [6.999, 10.061, 23.41], [9.662, 4.811, 22.311], [8.294, 8.311, 23.784], [5.2, 4.732, 18.235], [0.603, 8.308, 23.837], [2.633, 6.52, 19.735], [0.174, 1.31, 18.59], [6.947, 1.127, 19.666], [10.055, 9.884, 15.272], [1.596, 1.386, 20.013], [6.621, 6.41, 17.863], [8.25, 6.561, 21.828], [0.278, 6.56, 22.017], [5.851, 4.811, 23.835], [6.932, 8.522, 19.261], [9.32, 2.945, 18.386], [4.415, 4.81, 22.306], [5.85, 1.31, 23.837], [2.997, 3.056, 21.823], [3.042, 1.312, 23.786], [4.108, 4.772, 20.048], [8.248, 3.064, 21.826], [4.173, 8.345, 20.072], [5.53, 10.062, 22.018], [4.1, 4.731, 16.508], [2.526, 2.63, 14.453], [8.681, 9.112, 13.987], [3.114, 6.651, 16.08], [4.231, 4.034, 14.51], [9.149, 5.831, 14.328], [5.302, 1.451, 18.597], [1.53, 10.274, 18.125], [0.822, 3.506, 15.53], [2.139, 9.879, 14.481], [0.32, 8.388, 18.195], [6.787, 5.202, 15.461], [1.214, 3.06, 17.783], [1.358, 8.095, 16.235], [1.367, 6.329, 18.104], [6.538, 5.463, 12.821], [1.282, 5.517, 14.77], [5.944, 6.893, 14.115], [7.708, 4.171, 13.77], [0.504, 1.364, 12.886], [9.413, 10.194, 18.168]]}, "structure_after_r2SCAN": {"cell_angstrom": [10.5, 10.5, 29.0], "elements": "O O O Si O O Si Si O O O O O O Si O O Si Si O O O Si O O Si Si Si Si O O O Si Si O O O O O O O O O Si O Si O O O O O O Si Si Si O Si O Si O Si O O Si O Si Si O O O O O O O Hf O O O Hf O O O Hf O O O O Hf Hf Hf O Hf Hf Hf O Hf Hf O Hf O Hf Hf O O O Hf Hf O O O O O Hf O O O Hf O O O Hf Hf O Hf O Hf Hf O O O O O O O O O Hf O O O O O O O O O Sn Lu Lu O Sn O Lu O Lu O O O O O O Lu Lu O O", "tags": "001010111011001110000110000011110101011110001100110011000111111100001100212122211211121222112121112111212212211112122212222121111112221122221212111111111111111111111", "positions_angstrom": [[1.993, 1.491, 8.756], [4.124, 2.274, 7.359], [2.091, 10.053, 11.652], [9.264, 4.665, 5.835], [8.301, 0.829, 10.218], [5.684, 2.677, 5.328], [4.94, 8.926, 9.046], [3.834, 4.378, 10.85], [8.478, 0.414, 13.358], [8.797, 4.752, 7.389], [7.457, 8.439, 12.437], [0.938, 8.482, 9.748], [2.145, 7.383, 7.819], [10.11, 0.345, 8.511], [5.958, 6.16, 9.437], [0.116, 7.947, 13.857], [3.592, 3.38, 9.622], [0.971, 0.713, 7.748], [4.201, 2.12, 5.753], [4.209, 0.537, 5.391], [8.827, 8.846, 5.844], [4.329, 1.005, 12.626], [8.732, 10.255, 9.104], [0.707, 1.694, 6.466], [6.186, 9.282, 5.824], [2.077, 8.446, 6.586], [9.853, 7.606, 6.154], [4.667, 9.713, 6.212], [5.346, 2.209, 12.41], [2.239, 7.372, 11.591], [6.023, 2.697, 13.805], [6.616, 4.881, 8.684], [0.854, 7.152, 8.784], [7.941, 2.24, 10.816], [7.365, 2.613, 7.458], [4.707, 5.62, 10.335], [4.688, 10.034, 7.8], [3.56, 8.867, 9.848], [0.176, 5.836, 12.29], [8.69, 8.899, 10.009], [4.725, 7.881, 16.09], [10.065, 7.369, 7.78], [2.804, 2.816, 5.18], [7.881, 3.848, 8.376], [6.096, 9.28, 10.17], [9.511, 1.672, 13.299], [1.689, 9.894, 7.191], [1.978, 3.761, 7.457], [0.866, 5.879, 9.747], [7.095, 6.849, 10.364], [3.549, 8.567, 5.911], [7.71, 10.076, 7.848], [2.214, 8.781, 10.732], [1.424, 6.01, 11.286], [2.926, 2.761, 8.326], [8.186, 3.61, 5.161], [1.425, 3.113, 6.072], [5.362, 7.406, 8.522], [0.852, 9.022, 15.024], [9.562, 2.678, 14.565], [7.344, 8.391, 10.785], [8.704, 2.657, 12.198], [6.37, 2.199, 11.154], [0.059, 6.251, 13.849], [9.304, 6.249, 5.418], [7.235, 2.443, 5.836], [7.643, 9.903, 6.237], [7.726, 0.898, 5.545], [8.454, 3.372, 9.78], [2.415, 4.78, 11.482], [0.268, 4.088, 5.501], [0.856, 7.983, 5.603], [7.97, 4.705, 23.724], [9.059, 8.171, 20.146], [1.426, 2.952, 23.348], [4.41, 3.536, 12.099], [7.968, 1.206, 23.719], [-0.046, 9.953, 21.962], [9.341, 8.202, 22.249], [3.829, 1.186, 20.161], [6.198, 2.932, 18.021], [-0.048, 2.954, 21.96], [8.113, 6.105, 16.227], [7.648, 7.912, 15.258], [9.016, 4.811, 20.059], [2.677, 9.96, 21.764], [4.258, 10.045, 18.108], [1.427, 9.953, 23.35], [1.427, 6.452, 23.343], [6.677, 6.452, 23.351], [6.532, 4.733, 19.753], [2.374, 2.979, 19.668], [4.093, 8.205, 22.246], [2.565, 9.938, 19.606], [2.721, 8.205, 23.716], [5.023, 8.056, 18.027], [7.645, 6.501, 19.603], [8.969, 6.599, 18.072], [6.673, 2.952, 23.348], [1.391, 8.235, 19.767], [7.616, 2.971, 19.627], [-0.237, 4.709, 18.42], [0.278, 1.204, 23.776], [3.938, 6.036, 14.127], [2.721, 4.702, 23.714], [9.34, 1.203, 22.248], [7.968, 9.884, 19.693], [5.53, 8.207, 23.776], [5.203, 2.952, 21.958], [3.692, 2.79, 18.163], [9.125, 1.159, 20.171], [1.243, 4.615, 19.93], [2.359, 0.854, 13.164], [2.679, 6.454, 21.76], [3.737, 6.506, 18.151], [5.205, 6.455, 21.962], [4.088, 1.202, 22.248], [0.28, 4.706, 23.774], [9.605, 4.728, 16.486], [7.928, 9.953, 21.765], [6.676, 9.953, 23.348], [9.339, 4.703, 22.249], [7.971, 8.203, 23.722], [4.954, 4.635, 18.21], [0.28, 8.2, 23.774], [2.367, 6.432, 19.662], [-0.11, 1.212, 18.524], [6.658, 0.999, 19.576], [9.977, 9.818, 15.339], [1.293, 1.291, 19.954], [6.384, 6.301, 17.81], [7.927, 6.453, 21.766], [-0.045, 6.452, 21.954], [5.528, 4.703, 23.773], [6.662, 8.408, 19.212], [9.05, 2.865, 18.318], [4.092, 4.703, 22.244], [5.527, 1.202, 23.774], [2.674, 2.949, 21.761], [2.719, 1.205, 23.724], [3.812, 4.681, 19.99], [7.925, 2.957, 21.764], [3.885, 8.233, 20.012], [5.207, 9.954, 21.955], [3.936, 4.633, 16.426], [2.477, 2.626, 14.394], [8.638, 9.074, 13.996], [2.983, 6.554, 15.967], [4.242, 3.981, 14.442], [9.056, 5.887, 14.287], [5.01, 1.342, 18.522], [1.271, 10.202, 18.054], [0.776, 3.495, 15.531], [2.048, 9.925, 14.476], [0.086, 8.298, 18.106], [6.654, 5.139, 15.369], [0.979, 2.978, 17.761], [1.308, 8.053, 16.203], [1.105, 6.234, 18.047], [6.483, 5.466, 12.764], [1.18, 5.53, 14.762], [5.833, 6.899, 14.042], [7.675, 4.173, 13.69], [0.468, 1.351, 12.771], [9.15, 10.081, 18.115]]}, "run_times": ["melt and quench of 2 cells with the learned potential PET-MAD, 64 runs (165 atoms): 3,863 to 7,156 s each on 4 vCPUs (AMD EPYC).", "r²SCAN relaxation, 128 runs (165 atoms): 141 to 1,082 s each on 16 vCPUs (AMD EPYC, Intel Xeon).", "HSE06 single point, 4 runs (165 atoms): 471 to 678 s each on 16 vCPUs (AMD EPYC)."]}